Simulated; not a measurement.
{"formula": "GdVO4", "space_group": "I4_1/a", "property": "surface energy and band edges", "of": {"face": "(1 0 1)", "termination": "Gd, with O at 0.13 Å beneath it as cut"}, "method": {"name": "r²SCAN on a slab, with HSE06 for the band edges that are marked so", "program": "dft", "known_error": "Magnets with a gap are untested, and on ten faces of other crystals ionisation energies were on average 0.8 eV too low in r²SCAN and 0.4 eV off in HSE06, and up to 1.7 and 1.1 too low."}, "notes": ["The slab was started in the crystal's magnetic order, and no other was tried at the face.", "The moments are sizes, for each element's outermost atoms, however deep those lie. Each is within a sphere whose radius is about 0.4 of its atom's shortest bond, so a change in that bond at the face changes the value by that alone.", "The cut breaks 19.0 Gd–O (2.39 to 2.42 Å) bonds per nm², for the two new faces together.", "The slab's atoms weren't shaken in DFT, so any distortion that orders the orbitals at the face may have been missed. In our tests with a U on six faces whose ions have a choice of orbitals, shaking lowered two surface energies, by 12 and 23%.", "The slab is bare and stoichiometric. A learned potential (PET-OMat, with Tb for Gd) chose its cut and starting positions, from which r²SCAN relaxed it, with its middle held. A reconstruction may have been missed.", "The remaining notes are on the crystal's structure and ground state.", "In a wide-gap oxide of Ti, V, Nb, Ta, Mo or W, the gap in r²SCAN is typically 0 to 15% below the measured edge of absorption, by our tests.", "r²SCAN can choose the wrong magnetic order, or give one to a crystal that really has none."], "values": {"surface_energy_J_per_m2": 1.06, "ionisation_energy_eV": 6.05, "electron_affinity_eV": 2.79, "ionisation_energy_hse06_eV": 6.75, "electron_affinity_hse06_eV": 2.29, "gap_at_face_eV": 3.26, "tensile_surface_stress_averaged_over_directions_N_per_m": -0.1, "outer_atoms_move_out_from_slab_middle_A": {"Gd": -0.34}, "moment_within_spheres_of_topmost_atoms_μB": {"Gd": 6.81}, "their_moment_within_spheres_in_the_crystal_μB": {"Gd": 6.89}}, "structure": {"origin_choice": 2, "cell": {"a": 5.071, "c": 11.374}, "sites": [["Gd", "4a", 0, 0.25, 0.125], ["V", "4b", 0, 0.25, 0.625], ["O", "16f", 0.1409, 0.0016, 0.2952]], "relaxed_in": "r²SCAN", "starting_structure": "a guess, made by putting other elements into another crystal's structure, and relaxing or resizing it with learned potentials", "slab": {"atoms": 60, "thickness_A": 23.2, "surface_cell": {"a": 5.07, "b": 6.72, "gamma": 112.2}}}, "ground_state": {"method": "r²SCAN", "program": "dft", "energy_above_hull_meV_per_atom": 22, "magnetic_order": "antiferromagnetic"}, "notes_on_the_results": {"notes": ["The remaining notes are on the crystal's structure and ground state.", "The crystal lies 22 meV per atom above another structure of this formula, a measured one (COD 1527824) in space group I4_1/amd."]}, "run_times": {"this_property": ["The learned potential PET-OMat, first guess at the structure, which DFT may not use (12 atoms): 8 s on 4 vCPUs (Intel Xeon).", "The learned potential PET-OMat, screening and relaxations of candidate slabs, 4 runs: from 78 s (at most 96 atoms, 1 face) to 7.9 min (at most 96 atoms, 12 faces) on 16 vCPUs (AMD EPYC), summing to 18 min.", "r²SCAN relaxation in a fixed cell, 6 runs (spin-polarised, cell with vacuum): from 15 s (24 atoms, 16 k-points, 5 steps) to 2.7 min (36 atoms, 9 k-points, 6 steps) on 16 vCPUs, summing to 7.2 min.", "r²SCAN single point, 8 runs (spin-polarised, cell with vacuum): from 9 s (36 atoms, 4 k-points) to 95 s (60 atoms, 9 k-points) on 16 vCPUs, summing to 5.1 min.", "r²SCAN single point, 4 runs (spin-polarised): from 26 s (12 atoms, 63 k-points) to 69 s (24 atoms, 9 k-points, cell with vacuum) on 4 vCPUs (Intel Xeon), summing to 2.8 min.", "r²SCAN single point with band energies, 3 runs (spin-polarised, cell with vacuum): from 48 s (36 atoms, 16 k-points, bands at 38 k-points) to 4.8 min (60 atoms, 12 k-points, bands at 29 k-points) on 16 vCPUs, summing to 8.2 min.", "r²SCAN single point with band energies, 2 runs (12 atoms, bands at 1 k-point, spin-polarised): 18 s (32 k-points) and 22 s (4×4×4 k-mesh) on 4 vCPUs (Intel Xeon).", "HSE06 single point with band energies (12 atoms, 32 k-points, bands at 1 k-point, spin-polarised): 26 s on 16 vCPUs (AMD EPYC).", "HSE06 single point, 3 runs (spin-polarised, cell with vacuum): from 99 s (24 atoms, 9 k-points) to 1.8 min (36 atoms, 6 k-points) on 16 vCPUs, summing to 5.2 min.", "Together these used 12 vCPU-hours.", "These runs were for 3 cuts of its faces together."]}}